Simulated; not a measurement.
{"formula": "YAlGe", "space_group": "Cmcm", "property": "relaxed structure and formation energy", "method": {"name": "r²SCAN", "program": "dft", "known_error": "On alloys and other crystals with few anions or none in our tests, it missed measured formation enthalpies by 0.05 eV per atom and volumes by 1.5% on average."}, "notes": ["A learned potential took the relaxation's first steps, and DFT finished it. No distortion of lower symmetry was looked for, except any that an order of spins or orbitals brings, so the crystal may be unstable against one.", "The hull is built from a list of measured and predicted phases of these elements, in the same method. Most of those were relaxed by a learned potential and then loosely by DFT, which in a few left the potential's cell as it was.", "In our tests the cohesive energies of 22 transition metals missed by 0.4 eV per atom on average, and a compound carries its elements' errors in proportion.", "The states at the Fermi level are averaged over about 0.1 eV.", "The formation energy is relative to hcp Y (ferromagnetic in r²SCAN, unlike the real metal; the moments lower it by about 40 meV per atom), fcc Al and diamond Ge."], "structure": {"cell": {"a": 4.037, "b": 10.475, "c": 5.753}, "sites": [["Y", "4c", 0, 0.3105, 0.25], ["Al", "4a", 0, 0, 0], ["Ge", "4c", 0, 0.6055, 0.25]], "relaxed_in": "r²SCAN", "before_relaxation": {"source": "a measured one from the Crystallography Open Database", "space_group": "Cmcm", "cell": {"a": 4.05, "b": 10.44, "c": 5.765}, "sites": [["Y", "4c", 0, 0.3099, 0.25], ["Al", "4a", 0, 0, 0], ["Ge", "4c", 0, 0.6058, 0.25]]}}, "values": {"formation_energy_eV_per_atom": -0.724, "energy_above_hull_meV_per_atom": 0, "cohesive_energy_eV_per_atom": 4.59, "band_gap_eV": 0.0, "states_at_fermi_level_per_eV_per_atom": 0.26, "unenhanced_sommerfeld_coefficient_mJ_per_K2_per_mol_of_atoms": 0.62, "density_g_per_cm3": 5.15, "volume_Å3_per_atom": 20.27, "magnetic_order": "none", "dimensions_of_bonding": 3, "is_polar": false, "nearest_neighbours_Å": {"Al–Ge": 2.71, "Y–Ge": 2.95}, "neighbours": {"Y": "5 Ge (2 at 2.95, 2 at 3.01 and 1 at 3.09 Å) and 4 Al at 3.18 Å", "Al": "4 Ge at 2.71 Å, 2 Al at 2.88 Å and 4 Y at 3.18 Å", "Ge": "4 Al at 2.71 Å and 5 Y (2 at 2.95, 2 at 3.01 and 1 at 3.09 Å)"}, "shortest_distances_of_other_pairs_Å": {"Ge–Ge": 3.63, "Y–Y": 3.74}, "lowest_mixture_of_other_formulas": [{"formula": "Y3Al2Ge4", "space_group": "C2/m", "share_of_atoms": 0.5, "formation_energy_eV_per_atom": -0.73, "structure_is_from": "Alexandria"}, {"formula": "Y2AlGe2", "space_group": "Immm", "share_of_atoms": 0.278, "formation_energy_eV_per_atom": -0.819, "structure_is_by_analogy": true}, {"formula": "YAl3", "space_group": "P6_3/mmc", "share_of_atoms": 0.222, "formation_energy_eV_per_atom": -0.468, "structure_is_from": "the Materials Project"}], "energy_above_that_mixture_meV_per_atom": -28}, "measured": ["Measured at an unlisted temperature: a = 4.050 Å, b = 10.440 Å and c = 5.765 Å (Zhao and Parthé, Acta Crystallographica C, 1990; COD 9007848). The relaxed volume is 0.2% smaller. In the measured cell, the relaxed fractional coordinates put every atom within 0.01 Å of its measured place.", "Measured: volume 20.31 Å³/atom (diffraction)."], "notes_on_the_results": {"notes": ["Learned potentials relaxed some other structures of this formula and put them higher, and DFT didn't calculate them, so one may still be lower. The nearest is in space group I4_1md, and is estimated to lie about 40 meV per atom higher.", "The relaxed crystal is itself among the listed phases, one from the Materials Project, and the Materials Project or the COD lists a sample in its space group.", "No lower state came from starting with parallel spins.", "Its electrons could fill whole bands, but these overlap the next by at least 1.66 eV."]}, "run_times": {"relaxation_and_ground_state": ["r²SCAN single point, 5 runs (6 atoms): from 5 s (300 k-points, light settings) to 41 s (300 k-points, spin-polarised, light settings) on 4 vCPUs, summing to 96 s.", "r²SCAN relaxation (6 atoms, 320 k-points, 5 steps): 26 s on 4 vCPUs (AMD EPYC).", "r²SCAN single point with band energies (6 atoms, 384 k-points, bands at 301 k-points): 8 s on 16 vCPUs (Intel Xeon).", "Together these used 10 vCPU-minutes."]}}